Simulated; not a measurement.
{"formula": "Sc3AlN", "space_group": "Cmmm", "property": "optical response and colour of a metal", "method": {"name": "r²SCAN", "program": "dft", "known_error": "In our tests on 21 metals, its reflectance near 633 nm missed the measured one by 4 percentage points in the median, but by 19 to 28 in copper, TiN and AuAl₂, and in an earlier test by 38 in VN."}, "notes": ["The spectrum is that of independent particles, without local fields or spin–orbit coupling. The free electrons' damping isn't calculated, but taken as 0.1 eV. The transitions between bands are smeared by 0.1 eV, and their lifetimes, which would smooth peaks and dips, are left out.", "A reflectance is a flat surface's at normal incidence, and the colour is that of its mirror reflection in daylight. They and ε are means over polarisations. The film is free-standing and has that mean ε, and the sunlight is AM1.5G. The sphere is far smaller than the wavelength, and a value for a range is a mean over photon energy. The dip is the lowest clear local minimum from 390 to 750 nm, and its place is only rough.", "The lowest plasmon is taken as the first energy at which ε₁ rises through zero with an ε₂ under 2, or under 5 if that zero is sharp. The strongest peak of energy loss can lie far higher. Over 8 eV ε₁ often grazes zero, so the plasmon can be many eV wide, and another zero could have counted. Its energy hasn't been tested against measurement."], "values": {"unscreened_plasma_energy_of_free_electrons_eV": 2.28, "least_unscreened_plasma_energy_over_polarisations_eV": 1.66, "polarisation_of_plasmon_and_onset": "along c", "lowest_plasmon_eV": 13.86, "interband_onset_eV": null, "reflectance_percent": {"450 nm": 49, "550 nm": 48, "633 nm": 46, "650 nm": 46}, "permittivity_at_633_nm": {"ε1": 6.3, "ε2": 17}, "dip_in_reflectance": {"wavelength_nm": 720, "reflectance_percent": 45}, "interband_ε2": {"0.5 eV": 21, "0.75 eV": 19, "1 eV": 17, "1.25 eV": 22, "1.5 eV": 19, "2 eV": 17, "3 eV": 14, "5 eV": 8.5}, "colour_CIELAB": {"L*": 75, "a*": -1, "b*": -2, "C*": 2}, "sunlight_absorbed_by_an_opaque_piece_percent": 52, "daylight_through_a_10_nm_film_percent": 26, "width_of_hyperbolic_range_eV": 0.0, "absorption_of_a_small_sphere_in_water_um2_per_um3": {"400 to 700 nm": 14, "700 to 1350 nm": 5.3}, "mean_interband_ε2_from_800_to_2500_nm": 20}, "structure": {"cell": {"a": 6.243, "b": 12.619, "c": 4.387}, "sites": [["Sc", "4e", 0.25, 0.25, 0], ["Sc", "4g", 0.2404, 0, 0], ["Sc", "4j", 0, 0.134, 0.5], ["Al", "4j", 0, 0.3805, 0.5], ["N", "4i", 0, 0.1295, 0]], "relaxed_in": "r²SCAN", "starting_structure": "a calculated one from the Alexandria database"}, "ground_state": {"method": "r²SCAN", "program": "dft", "energy_above_hull_meV_per_atom": 84, "magnetic_order": "none"}, "notes_on_the_results": {"notes": ["The free electrons' plasma energy is 2.28 eV (1.7 along a, 2.3 along b and 2.8 along c). The plasmon is given for light polarised along c, where the crystal conducts best. That polarisation's ε₁ first rises through zero at 0.52 eV, but with an ε₂ of 16 that is too damped to count as a plasmon. The lowest zero that is sharp, or has little loss, is the plasmon at 13.86 eV.", "Up to 8 eV, the mean ε₂ of the transitions between bands has a local peak of 22 at 1.3 eV. For light polarised along c, the ε₂ of the transitions between bands is already over 1 at 0.3 eV, the lowest energy that is looked at, so no onset is given. A clear window, in which it stays under 1 just above the plasmon, is looked for only where the plasmon lies under 5 eV.", "At 633 nm, by axis, ε is 3.5 + 19i along a, 7.5 + 21i along b and 7.9 + 11i along c. Depending on the polarisation, it reflects 50% along a, 51% along b and 37% along c, a contrast of 13 points by the unrounded values.", "The absorption of a small sphere of it in water has no strong, clear peak between 0.5 and 5 eV, but rises to 52 μm² per μm³ by 5 eV. The sphere's plasmon needs ε₁ near −3.5 and a small ε₂.", "From 2.45 eV to 3.06 eV, ε₁ is negative for one polarisation and positive for another, and that is the widest of several such stretches. But to count as hyperbolic it has to be larger in size than ε₂ in both, and no such range is 0.05 eV wide. Within that stretch it comes nearest at 2.80 eV, where ε is 2.7 + 14i along a, −3.2 + 16i along b and 2.8 + 19i along c.", "The remaining notes are on the crystal's structure and ground state.", "The crystal lies 84 meV per atom above another structure of this formula, one built by analogy with a form of Lu₃AlN, in space group Pm-3m."]}, "run_times": {"this_property": ["r²SCAN single point with independent-particle optics (10 atoms, 360 k-points, 180-point k-mesh for the optics, 124 bands, k·p interpolation between the k-points): 79 s on 4 vCPUs (AMD EPYC)."]}}